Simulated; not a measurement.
{"material": "amorphous Sc₂O₃", "nominal_atomic_percent": {"O": 60.0, "Sc": 40.0}, "how_its_cells_were_made": "The learned potential PET-MAD-S 1.6 cooled 6 melts of about 100 atoms (starting temperature 3000 to 3700 K) at 81 to 620 K/ps, with its pressure corrected to DFT's, to 45% of their starting temperature, and then to 300 K in a few ps. VASP, in r²SCAN+rVV10 without spin, then relaxed each glass's atoms and volume at 0 K. Springs kept the hot anions from pairing. So fast a quench leaves more disorder than a real glass has, and the composition may really crystallise or unmix.", "cell": "Number 2 of 6. One cell's values scatter about the glass's.", "atoms_in_the_cell": {"O": 60, "Sc": 40}, "structure": {"method": "A learned potential's quench, last relaxed in r²SCAN+rVV10 by our DFT code.", "cubic_cell_side_angstrom": 10.716, "positions_angstrom": {"O": [[10.64, 5.57, 6.52], [4.19, 7.64, 8.11], [8.11, 5.56, 5.48], [1.15, 10.19, 5.35], [4.06, 10.47, 4.93], [9.52, 6.46, 10.04], [9.06, 0.3, 5.88], [0.38, 2.73, 6.26], [0.55, 0.36, 7.76], [0.35, 0.43, 0.36], [9.91, 8.56, 6.77], [2.88, 7.27, 10.47], [0.17, 4.54, 4.01], [4.44, 7.88, 5.01], [2.3, 7.2, 3.48], [2.87, 1.97, 10.63], [10.51, 2.37, 9.2], [6.0, 7.64, 10.27], [0.95, 2.27, 2.74], [6.52, 0.31, 3.81], [5.98, 5.02, 8.99], [4.44, 7.65, 2.09], [0.95, 5.08, 9.1], [0.44, 7.56, 1.14], [5.05, 5.26, 5.38], [8.48, 5.11, 8.15], [8.36, 0.29, 8.65], [3.84, 4.65, 0.01], [9.44, 10.26, 3.0], [1.27, 8.63, 9.08], [10.04, 4.27, 0.87], [1.61, 9.71, 2.63], [3.84, 1.38, 2.24], [8.35, 1.94, 1.48], [5.44, 2.46, 0.03], [5.21, 10.38, 9.29], [3.27, 4.48, 2.98], [2.42, 4.95, 5.61], [6.29, 6.32, 3.34], [3.06, 9.98, 0.39], [7.32, 5.58, 0.65], [7.74, 8.04, 8.31], [5.84, 2.7, 5.13], [8.64, 10.06, 0.39], [3.56, 4.92, 7.91], [5.23, 2.5, 7.78], [8.1, 3.01, 9.79], [2.0, 7.71, 6.09], [2.46, 2.47, 7.95], [6.36, 10.52, 6.51], [8.26, 2.77, 6.76], [8.56, 5.08, 2.91], [8.49, 2.87, 4.18], [2.97, 10.45, 7.72], [10.14, 7.55, 4.22], [6.16, 10.1, 1.05], [8.23, 7.84, 2.03], [3.14, 2.29, 5.15], [7.71, 8.53, 5.22], [5.87, 3.55, 2.46]], "Sc": [[0.93, 6.36, 4.8], [2.64, 9.0, 4.52], [9.55, 4.04, 5.57], [4.65, 0.55, 0.42], [3.31, 9.01, 9.31], [1.03, 9.14, 7.23], [1.45, 1.21, 9.39], [4.21, 6.28, 3.6], [0.88, 6.92, 9.97], [9.17, 1.22, 10.39], [7.71, 0.1, 2.14], [4.29, 3.67, 6.21], [8.99, 6.68, 6.93], [10.29, 9.4, 1.42], [6.76, 4.41, 4.08], [4.7, 1.4, 4.01], [1.85, 1.17, 6.35], [6.96, 9.47, 9.95], [7.06, 3.55, 8.21], [2.55, 8.14, 1.58], [1.88, 0.78, 1.72], [3.74, 6.63, 6.51], [9.98, 9.52, 4.75], [4.38, 6.19, 9.55], [7.06, 3.5, 0.81], [6.33, 7.26, 1.53], [4.05, 3.39, 1.5], [9.68, 1.51, 7.45], [5.84, 9.34, 4.94], [9.85, 4.34, 9.62], [1.9, 3.53, 4.02], [1.5, 4.31, 7.37], [8.14, 9.6, 7.12], [9.32, 6.17, 1.34], [3.96, 3.26, 9.3], [7.46, 6.36, 9.48], [9.81, 3.31, 2.61], [8.2, 6.97, 3.94], [4.83, 0.5, 7.55], [7.52, 1.52, 5.26]]}}, "density": {"method": "The volume that VASP's r²SCAN+rVV10 gave after the learned potential's quench.", "known_error": "It was 4% from the measured density (root mean square) in 45 oxide glasses and dense films.", "g_per_cm3": 3.72}, "thermal_conductivity": {"method": "Calculated by the harmonic theory of Allen and Feldman, in r²SCAN+rVV10 without spin, by our plane-wave PAW DFT code. That relaxed the cell's atoms again at its volume, to 0.003 eV/Å, and found its force constants by perturbation theory, at 500 eV and Γ. They were interpolated to 4×4×4 wavevectors, with the long-ranged forces of the Born charges. A mode's diffusivity sums its couplings to the others by the heat flux, and we gave that sum's delta function a Gaussian's standard deviation of 1.2 meV, which is four spacings of the lower half of the modes. The modes have Bose–Einstein statistics, and the structure is frozen at every temperature. Anharmonicity, the long free paths of sound waves, any electrons' heat and a film's interfaces are left out.", "known_error": "It usually reads low, and it failed its check on films. For about 55 bulk oxide glasses at room temperature, it gave a median 0.8 of the measured value, and 0.65 to 1.1 for eight in ten. About a quarter of those were measured as diffusivities, which we multiplied by our own heat capacities. For 19 oxide and nitride films the median was 0.8 too, but that range was 0.5 to 1.6, and it predicted the changes between one laboratory's films no better than assuming none. In–Zn and In–Ga–Zn oxides read 0.45 to 0.75, and no oxide of Hf or Zr could be checked. Other temperatures are nearly unchecked, and the cold values can be much lower still, as Si₃N₄'s was at 100 K.", "at_300_k_w_per_m_k": 1.29, "along_x_y_and_z_at_300_k_w_per_m_k": [1.27, 1.26, 1.33], "by_temperature_w_per_m_k": {"100 K": 0.564, "150 K": 0.855, "200 K": 1.06, "250 K": 1.19, "300 K": 1.29, "400 K": 1.4, "500 K": 1.46, "600 K": 1.49}}, "dielectric_response": {"method": "Perturbation theory in r²SCAN+rVV10 by our DFT code, on a shifted 2×2×2 mesh, with the ions' part from the harmonic modes at Γ. One soft mode can dominate that part in a cell.", "known_error": "These weren't themselves checked against measurements. In 356 oxide cells both constants were a median 2% above those of a method in VASP, whose static constant erred by about 25% against measured oxides. That one was 1.6 to 1.8 times too high for five of nine films with much La or Zr, and only 0.4 to 0.6 of the four highest measured constants, those of Nb₂O₅, SrTa₂O₆, LaLuO₃ and a bismuth borate.", "electronic_dielectric_constant": 4.25, "static_dielectric_constant": 17.9, "mean_born_charges_e": {"O": -2.47, "Sc": 3.71}}, "notes_on_the_results": {"remarks": ["5 of the 6 melts showed Bragg peaks at first, and ended amorphous only when cooled again, faster."]}, "run_times": ["r²SCAN+rVV10 relaxation, perturbation theory with a field and Allen–Feldman sums in our DFT code (100 atoms): 556 s on 16 vCPUs (AMD EPYC)."]}